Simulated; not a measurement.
{"formula": "Hf5Co2", "space_group": "C2/c", "property": "Bader charges", "method": {"name": "r²SCAN, with Bader's analysis of the density", "program": "our DFT code", "known_error": "In our tests on over 100 crystals, our DFT code's and VASP's mean charges of an element differed by 0.01 e in the median, and by about 0.3 e at most, in perchlorates, where our DFT code's match a calculation with all the electrons."}, "notes": ["Sites are numbered by element in the order of the structure's list, and are given only where an element's atoms differ by 0.05 e or more.", "A Bader charge is not an oxidation state: in a salt it's usually smaller, and in an alloy it also counts how the atoms share the space.", "Our own script averages the atoms' charges, and gives any maximum of the density on a bond between two like atoms of a non-metal or metalloid to those atoms.", "Electrons between the atoms, as in an electride, count as an atom's unless the density has a maximum there.", "The values leave out spin–orbit coupling.", "The remaining notes are on the crystal's structure and ground state.", "r²SCAN puts the magnetic metals Cr, Fe and Co too low in energy beside many of their compounds, so one that has been made can seem unstable, most of all where that element is among its competing phases."], "values": {"mean_charges_e": {"Hf": 0.96, "Co": -2.41}, "charges_of_unlike_sites_e": {"Hf1": 1.08, "Hf2": 1.01, "Hf3": 0.87}, "mean_basin_volumes_Å3": {"Hf": 17.8, "Co": 22.0}}, "structure": {"cell": {"a": 14.748, "b": 5.828, "c": 6.202, "beta": 95.34}, "sites": [["Hf", "4e", 0, 0.0619, 0.25], ["Hf", "8f", 0.0934, 0.3882, 0.9269], ["Hf", "8f", 0.2198, 0.0644, 0.3046], ["Co", "8f", 0.1111, 0.2073, 0.5639]], "relaxed_in": "r²SCAN", "starting_structure": "a calculated one from the Open Quantum Materials Database"}, "ground_state": {"method": "r²SCAN", "program": "our DFT code", "energy_above_hull_meV_per_atom": 78, "magnetic_order": "none"}, "run_times": {"this_property": ["Our DFT code, r²SCAN single point with Bader charges (14 atoms, 384 k-points): 25 s on 16 vCPUs (AMD EPYC)."]}}